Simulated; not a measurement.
{"formula": "NpO(SO4)", "space_group": "C2/c", "property": "relaxed structure and formation energy", "method": {"name": "r²SCAN+U (U = 1 eV on Np)", "program": "dft", "known_error": "On 18 oxides and halides of Np and Pu in our tests, each left out of the fit of its elements' energies, it missed measured formation enthalpies by 0.04 eV per atom on average, but, partly against estimated enthalpies, it put some halides 0.05 to 0.27 too low."}, "notes": ["The values with spin–orbit coupling rest on a further run, with no atom moved and the spins started along c. All the others leave it out.", "The hull is built from a list of measured and predicted phases of these elements, in the same method. Most of those were relaxed by a learned potential and then loosely by DFT, which in a few left the potential's cell as it was.", "The energies of the metals with a U, and of O₂, F₂ and Cl₂, each have a shift that is fitted to measured formation enthalpies.", "A label such as O1 counts that element's sites, in the structure's order.", "The formation energy is relative to Np's fitted energy, orthorhombic S₈ and O₂'s fitted energy.", "The moments on neptunium are the spins alone, without the orbital moment, which opposes the spin and is usually as large or larger. The real moments on neptunium, and their order, may be quite different, or they may vanish.", "Neptunium has no stable isotope, so this crystal is radioactive.", "The formation energy isn't corrected for spin–orbit coupling.", "In our tests on NpO₂ and PuO₂, the gap in r²SCAN+U was 0.9 to 1.4 eV too narrow (against the measured gaps in McCleskey et al., J. Appl. Phys. 113, 013515, 2013).", "With spin–orbit coupling a gap in r²SCAN+U is usually too narrow, so it needn't be nearer the real one than the gap without.", "r²SCAN+U can choose the wrong magnetic order, or give one to a crystal that really has none."], "caution": "Some of these results are doubtful; see the notes after them.", "values": {"formation_energy_eV_per_atom": -2.427, "energy_above_hull_meV_per_atom": 0, "band_gap_eV": 2.3, "gap_is_direct": false, "least_direct_gap_eV": 2.32, "density_g_per_cm3": 5.17, "volume_Å3_per_atom": 16.02, "magnetic_order": "antiferromagnetic", "kind_of_order_is_decided_in_this_method": true, "net_moment_μB_per_formula_unit": 0.0, "band_gap_with_spin_orbit_eV": 2.12, "dimensions_of_bonding": 3, "is_polar": false, "nearest_neighbours_Å": {"S–O": 1.47, "Np–O": 2.08}, "neighbours": {"Np": "6 O (2 at 2.08 and 4 at 2.35 Å, the nearest two 180° apart) [NpO₆ octahedron, uneven bonds, angles 86 to 94°]", "S": "4 O (2 at 1.47 and 2 at 1.48 Å)", "O1": "2 Np at 2.08 Å (149° apart)", "O2": "1 S at 1.48 Å and 1 Np at 2.35 Å", "O3": "1 S at 1.47 Å and 1 Np at 2.35 Å"}, "lowest_mixture_of_other_formulas": [{"formula": "NpS2O9", "space_group": "P-1", "share_of_atoms": 0.735, "formation_energy_eV_per_atom": -1.926, "structure_is_by_analogy": true}, {"formula": "NpO2", "space_group": "Fm-3m", "share_of_atoms": 0.245, "formation_energy_eV_per_atom": -3.662, "structure_is_from": "the Materials Project"}, {"formula": "S", "share_of_atoms": 0.02}], "energy_above_that_mixture_meV_per_atom": -115}, "structure": {"cell": {"a": 8.181, "b": 7.889, "c": 8.018, "beta": 119.94}, "sites": [["Np", "4a", 0, 0, 0], ["S", "4e", 0, 0.3881, 0.25], ["O", "4e", 0, 0.9301, 0.25], ["O", "8f", -0.0043, 0.2808, 0.0962], ["O", "8f", 0.1687, 0.4966, 0.3327]], "relaxed_in": "r²SCAN+U (U = 1 eV on Np)", "before_relaxation": {"source": "a guess, made by putting other elements into another crystal's structure, and relaxing or resizing it with learned potentials", "space_group": "C2/c", "cell": {"a": 8.097, "b": 8.289, "c": 8.014, "beta": 119.17}, "sites": [["Np", "4a", 0, 0, 0], ["S", "4e", 0, 0.3686, 0.25], ["O", "4e", 0, 0.9407, 0.25], ["O", "8f", 0.0102, 0.267, 0.1042], ["O", "8f", 0.1682, 0.4714, 0.3419]]}}, "notes_on_the_results": {"notes": ["DFT reaches this structure both by itself and after a learned potential has taken the relaxation's first steps. No distortion of lower symmetry was looked for, except any that an order of spins or orbitals brings, so the crystal may be unstable against one.", "The lowest orders that were compared lie within 1 meV per magnetic atom of each other, so in this method the crystal would order only below about 10 K, if at all, unless other pairs of spins couple more strongly.", "Through its 6 O, Np shares corners with 2 Np (Np–O–Np 149°) and 4 S. Through its 4 O, S shares corners with 4 Np.", "Learned potentials relaxed some other structures of this formula and put them higher, and DFT didn't calculate them, so one may still be lower.", "Occupations of the f shells' natural orbitals, out of 1 for each spin, with U = 1 eV on Np: Np, majority 1.00, 0.99 × 2, 0.25, 0.09, 0.08, 0.00 and minority 0.17, 0.08 × 2, 0.03 × 2, 0.01, 0.00. These 5f orbitals are found without spin–orbit coupling, which would mix them, so the real states are combinations of them.", "The electrons with a U may settle in several states, and this is the lowest that a search found in this cell.", "The band gap is indirect, from the zone-boundary point k = (0, 1, 0) to the zone-boundary point k = (0.5, 0.5, 0). The least direct gap lies at the zone-boundary point k = (0.5, 0.5, 0). Here k is in the reciprocal axes of the conventional cell."]}, "run_times": {"relaxation_and_ground_state": ["The learned potential PET-OMat, first guess at the structure, which DFT may not use (14 atoms): 15 s on 4 vCPUs (AMD EPYC).", "r²SCAN+U single point, 13 runs (14 atoms): from 26 s (32 k-points, spin-polarised, light settings) to 3.0 min (36 k-points, spin-polarised) on 4 vCPUs (Intel Xeon), summing to 16 min.", "r²SCAN+U single point, 9 runs (spin-polarised): from 23 s (28 atoms, 24 k-points, light settings) to 92 s (14 atoms, 180 k-points) on 16 vCPUs, summing to 6.3 min.", "r²SCAN+U search for the lowest filling of the orbitals, 3 runs (14 atoms, spin-polarised, light settings): from 48 s (18 k-points) to 55 s (12 k-points) on 4 vCPUs (Intel Xeon), summing to 2.5 min.", "r²SCAN+U relaxation, 4 runs (14 atoms, spin-polarised): from 28 s (30 k-points, 5 steps) to 3.0 min (36 k-points, 15 steps) on 16 vCPUs, summing to 5.1 min.", "r²SCAN+U single point with band energies, 4 runs (14 atoms, spin-polarised): from 23 s (32 k-points, bands at 20 k-points) to 97 s (180 k-points, bands at 77 k-points) on 16 vCPUs (Intel Xeon), summing to 4.6 min.", "r²SCAN+U+SOC single point with band energies, 2 runs (14 atoms, 32 k-points): 1.8 min (bands at 20 k-points) and 5.3 min (with a search for the band edges over many further k-points) on 16 vCPUs (Intel Xeon).", "Together these used 7.4 vCPU-hours."]}}